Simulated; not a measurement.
{"series": "Ions by the loss of OiPr from VO(OiPr)ₙ, in the gas", "what_changes": "the number of OiPr ligands, n", "about": "These values are gathered from the members' own records, and the series may have further members that aren't given here. A pair of members is compared in the methods that have both. The methods disagree on it if two put it in opposite orders, each by more than any stated margin, and it's otherwise too close to tell if one is within that margin. Signs are counted likewise. A percentage is null where the mean size is within the margin. Agreement between methods doesn't show that they're right.", "quantities": [{"quantity": "the threshold at 0 K of dissociative attachment, with the electron on what is lost, in eV", "methods_and_checks": ["A threshold is the least energy that an electron has to bring for the parts at rest, with no barrier or resonance calculated, and a negative one means that the step gives out energy. Single points in PySCF, in a triple-zeta basis with diffuse functions (quadruple zeta for CCSD(T)), on ωB97X-D3(BJ) structures, with a shared spin–orbit shift and, unless the value is vertical, zero-point energy. A member may never have been made. Each ion has the lowest form that any start reached. Other isomers weren't searched for, and may lie lower. Thresholds of attachment aren't checked against measurements."], "members": [{"member": "e⁻ + VO(OiPr) → VO + OiPr⁻", "ωB97M-V": 2.36, "PBE0-D3(BJ)": 2.17, "r²SCAN-D4": 2.11, "B2GP-PLYP-D3(BJ)": 2.31, "CCSD(T)": 2.39}, {"member": "e⁻ + VO(OiPr)2 → VO(OiPr) + OiPr⁻", "ωB97M-V": 2.51, "PBE0-D3(BJ)": 2.61, "r²SCAN-D4": 3.05, "B2GP-PLYP-D3(BJ)": 2.91}, {"member": "e⁻ + VO(OiPr)3 → VO(OiPr)2 + OiPr⁻", "ωB97M-V": 1.82, "PBE0-D3(BJ)": 1.95, "r²SCAN-D4": 2.25, "B2GP-PLYP-D3(BJ)": 2.48}], "agreement": {"margin": 0.05, "all methods": {"on_each_member's_sign": {"agree": 3, "disagree": 0}, "on_each_pair's_order": {"agree": 2, "disagree": 1}}, "PBE0-D3(BJ) against ωB97M-V": {"on_each_member's_sign": {"agree": 3, "disagree": 0}, "on_each_pair's_order": {"agree": 3, "disagree": 0}, "mean_difference": 0.0133, "mean_absolute_difference_as_percent_of_the_mean_size": 6.3, "mean_absolute_difference_in_changes_between_members_as_percent_of_their_mean_size": 46.4}, "r²SCAN-D4 against ωB97M-V": {"on_each_member's_sign": {"agree": 3, "disagree": 0}, "on_each_pair's_order": {"agree": 2, "disagree": 1}, "mean_difference": 0.24, "mean_absolute_difference_as_percent_of_the_mean_size": 18.2, "mean_absolute_difference_in_changes_between_members_as_percent_of_their_mean_size": 114.5}, "B2GP-PLYP-D3(BJ) against ωB97M-V": {"on_each_member's_sign": {"agree": 3, "disagree": 0}, "on_each_pair's_order": {"agree": 2, "disagree": 1}, "mean_difference": 0.337, "mean_absolute_difference_as_percent_of_the_mean_size": 16.6, "mean_absolute_difference_in_changes_between_members_as_percent_of_their_mean_size": 102.9}}}, {"quantity": "the threshold at 0 K of dissociative ionisation, in eV", "methods_and_checks": ["A threshold is the least energy that an electron has to bring for the parts at rest, with no barrier or resonance calculated, and a negative one means that the step gives out energy. Single points in PySCF, in a triple-zeta basis with diffuse functions (quadruple zeta for CCSD(T)), on ωB97X-D3(BJ) structures, with a shared spin–orbit shift and, unless the value is vertical, zero-point energy. A member may never have been made. Each ion has the lowest form that any start reached. Other isomers weren't searched for, and may lie lower. The check that follows covers only the members that are marked as within it. On 16 measured thresholds of dissociative ionisation (of halomethanes, three hydrides and three carbonyls), ωB97M-V is off by a mean of 0.25 eV (2.1%), which passes the limit of 3% that was set beforehand, as do its trends."], "members": [{"member": "e⁻ + VO(OiPr) → VO⁺ + OiPr + 2 e⁻", "ωB97M-V": 11.29, "PBE0-D3(BJ)": 11.25, "r²SCAN-D4": 11.38, "B2GP-PLYP-D3(BJ)": 11.3, "CCSD(T)": 11.49}, {"member": "e⁻ + VO(OiPr)2 → VO(OiPr)⁺ + OiPr + 2 e⁻", "ωB97M-V": 11.86, "PBE0-D3(BJ)": 11.77, "r²SCAN-D4": 11.83, "B2GP-PLYP-D3(BJ)": 11.83}, {"member": "e⁻ + VO(OiPr)3 → VO(OiPr)2⁺ + OiPr + 2 e⁻", "ωB97M-V": 11.52, "PBE0-D3(BJ)": 11.38, "r²SCAN-D4": 11.37, "B2GP-PLYP-D3(BJ)": 11.38}], "agreement": {"margin": 0.05, "all methods": {"on_each_member's_sign": {"agree": 3, "disagree": 0}, "on_each_pair's_order": {"agree": 2, "disagree": 0, "too_close_to_tell": 1}}, "PBE0-D3(BJ) against ωB97M-V": {"on_each_member's_sign": {"agree": 3, "disagree": 0}, "on_each_pair's_order": {"agree": 3, "disagree": 0}, "mean_difference": -0.09, "mean_absolute_difference_as_percent_of_the_mean_size": 0.8, "mean_absolute_difference_in_changes_between_members_as_percent_of_their_mean_size": 17.5}, "r²SCAN-D4 against ωB97M-V": {"on_each_member's_sign": {"agree": 3, "disagree": 0}, "on_each_pair's_order": {"agree": 2, "disagree": 0, "too_close_to_tell": 1}, "mean_difference": -0.03, "mean_absolute_difference_as_percent_of_the_mean_size": 0.8, "mean_absolute_difference_in_changes_between_members_as_percent_of_their_mean_size": 42.1}, "B2GP-PLYP-D3(BJ) against ωB97M-V": {"on_each_member's_sign": {"agree": 3, "disagree": 0}, "on_each_pair's_order": {"agree": 3, "disagree": 0}, "mean_difference": -0.0533, "mean_absolute_difference_as_percent_of_the_mean_size": 0.5, "mean_absolute_difference_in_changes_between_members_as_percent_of_their_mean_size": 26.3}}}, {"quantity": "the threshold at 0 K of dissociative attachment, with the electron on what remains, in eV", "methods_and_checks": ["A threshold is the least energy that an electron has to bring for the parts at rest, with no barrier or resonance calculated, and a negative one means that the step gives out energy. Single points in PySCF, in a triple-zeta basis with diffuse functions (quadruple zeta for CCSD(T)), on ωB97X-D3(BJ) structures, with a shared spin–orbit shift and, unless the value is vertical, zero-point energy. A member may never have been made. Each ion has the lowest form that any start reached. Other isomers weren't searched for, and may lie lower. Thresholds of attachment aren't checked against measurements."], "members": [{"member": "e⁻ + VO(OiPr) → VO⁻ + OiPr", "note": "In the reference determinant of CCSD(T), VO⁻ is a mixture of spins (⟨S²⟩ is 2.18, against 2.00 for a pure triplet), which makes CCSD(T) and B2GP-PLYP-D3(BJ) less sure.", "ωB97M-V": 2.95, "PBE0-D3(BJ)": 2.87, "r²SCAN-D4": 2.93, "B2GP-PLYP-D3(BJ)": 3.12, "CCSD(T)": 3.01}, {"member": "e⁻ + VO(OiPr)2 → VO(OiPr)⁻ + OiPr", "ωB97M-V": 2.97, "PBE0-D3(BJ)": 2.86, "r²SCAN-D4": 3.2, "B2GP-PLYP-D3(BJ)": 3.46}, {"member": "e⁻ + VO(OiPr)3 → VO(OiPr)2⁻ + OiPr", "ωB97M-V": 2.19, "PBE0-D3(BJ)": 2.34, "r²SCAN-D4": 2.96, "B2GP-PLYP-D3(BJ)": 3.36}], "agreement": {"margin": 0.05, "all methods": {"on_each_member's_sign": {"agree": 3, "disagree": 0}, "on_each_pair's_order": {"agree": 1, "disagree": 1, "too_close_to_tell": 1}}, "PBE0-D3(BJ) against ωB97M-V": {"on_each_member's_sign": {"agree": 3, "disagree": 0}, "on_each_pair's_order": {"agree": 2, "disagree": 0, "too_close_to_tell": 1}, "mean_difference": -0.0133, "mean_absolute_difference_as_percent_of_the_mean_size": 4.2, "mean_absolute_difference_in_changes_between_members_as_percent_of_their_mean_size": 33.3}, "r²SCAN-D4 against ωB97M-V": {"on_each_member's_sign": {"agree": 3, "disagree": 0}, "on_each_pair's_order": {"agree": 1, "disagree": 0, "too_close_to_tell": 2}, "mean_difference": 0.327, "mean_absolute_difference_as_percent_of_the_mean_size": 12.6, "mean_absolute_difference_in_changes_between_members_as_percent_of_their_mean_size": 101.3}, "B2GP-PLYP-D3(BJ) against ωB97M-V": {"on_each_member's_sign": {"agree": 3, "disagree": 0}, "on_each_pair's_order": {"agree": 1, "disagree": 1, "too_close_to_tell": 1}, "mean_difference": 0.61, "mean_absolute_difference_as_percent_of_the_mean_size": 22.6, "mean_absolute_difference_in_changes_between_members_as_percent_of_their_mean_size": 128.2}}}]}